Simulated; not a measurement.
{"formula": "AuCrO4", "space_group": "P2_1/m", "property": "magnetic ordering temperature, exchange couplings and magnons", "method": {"name": "r²SCAN+U (U = 1 eV on Cr) fit to collinear orders' energies, with a classical Monte Carlo", "program": "The DFT code and UppASD 6.0.2", "known_error": "Our tests had too few crystals with such spins to give its error."}, "notes": ["These values belong to the calculated collinear order, which may well not be the real one, and another order would have others.", "The Curie–Weiss temperature is much rougher than an ordering temperature, and can have the wrong sign where couplings compete.", "A coupling's neighbours are the number of such pairs that an atom of its first site has, on average.", "With the same couplings, quantum spins S would have mean-field and Curie–Weiss temperatures (S + 1)/S times as large as these classical ones.", "With a U the couplings and magnons may still be too strong. Classical spins order too low, which can hide that in the temperature.", "The values leave out spin–orbit coupling.", "The remaining notes are on the crystal's structure and ground state.", "r²SCAN+U can choose the wrong magnetic order, or give one to a crystal that really has none."], "caution": "Some of these results are doubtful; see the notes after them.", "structure": {"cell": {"a": 4.864, "b": 7.319, "c": 5.204, "beta": 109.3}, "sites": [["Au", "2a", 0, 0, 0], ["Cr", "2e", 0.4028, 0.25, 0.6985], ["O", "2e", 0.364, 0.25, 0.3827], ["O", "2e", 0.7768, 0.25, 0.8964], ["O", "4f", 0.2561, 0.0619, 0.7706]], "relaxed_in": "r²SCAN+U (U = 1 eV on Cr)", "starting_structure": "a calculated one from the Alexandria database"}, "values": {"neel_temperature_K": 6.0, "mean_field_temperature_K": 23, "curie_weiss_temperature_K": -17, "model_keeps_the_order": true, "magnon_bandwidth_meV": 69, "fastest_magnon_speed_km_per_s": 37, "mean_spins_with_what_they_induce_μB": {"Au": 0.2}, "chief_couplings": [{"pair": "Au–Au", "distance_Å": 3.66, "neighbours": 2, "spins": "opposed", "J_meV": -2.77}, {"pair": "Au–Au", "distance_Å": 4.86, "neighbours": 2, "spins": "opposed", "J_meV": 0.15}, {"pair": "Au–Au", "distance_Å": 6.09, "neighbours": 4, "spins": "parallel", "J_meV": 0.19}]}, "ground_state": {"method": "r²SCAN+U", "program": "dft", "energy_above_hull_meV_per_atom": 86, "magnetic_order": "antiferromagnetic"}, "notes_on_the_results": {"notes": ["No d or f shell in it has a moment of over 0.25 μB, so the model takes the atoms with the largest moments for its spins. Such moments needn't act as rigid spins, so its temperatures may be far off.", "The couplings are from the energies of collinear orders, with the relaxed crystal held. 20 runs were made, in cells of up to 48 atoms, of which 6 are left out, for moments that changed their sizes or directions. The k-meshes have 24 to 60 points.", "They are fitted to E = −Σ J e·e over pairs of unit vectors, so a positive J favours parallel spins. There are 7 couplings, out to 6.9 Å, which take in those of longer bonds. Of the couplings, 4 are too small to tell from none, and taken as none. The fit misses the energies by 0.14 meV per spin, where those energies span 6.2 meV per spin. So large a misfit could hide weak couplings that matter, so the results are rough.", "All of one atom's couplings add up to: Au +5.98 meV. In such a sum each counts as positive where it favours this order. In the model, parallel spins lie 5.2 meV per spin above this order, with the structure held.", "In the model this order is stable against every small turn, so no spiral, canting or other order lies lower.", "In one direction its order has next to no stiffness, since its layers or chains are hardly coupled or since couplings cancel, and a lone layer or chain of such spins never quite orders. So the Monte Carlo's figure is only an estimate: the temperature at which the order spreads across the finite sample that was simulated, or across one of its layers. Whether and where the real crystal orders would depend on its anisotropy and on quantum fluctuations, which are left out.", "The magnons are from linear spin-wave theory without anisotropy. The long waves' speed in the slowest direction couldn't be settled.", "The remaining notes are on the crystal's structure and ground state.", "The crystal's relaxation began in space group Cmcm with 12 atoms in the primitive cell, and didn't keep that symmetry.", "Where a spin is spread over several atoms, as here, the gap in r²SCAN+U was mostly from a tenth to nearly all of HSE06's in our tests."]}, "run_times": {"this_property": ["r²SCAN+U single point, 33 runs (spin-polarised): from 13 s (24 atoms, 60 k-points) to 1.9 min (48 atoms, 36 k-points) on 16 vCPUs, summing to 21 min.", "UppASD, classical Heisenberg Monte Carlo temperature scan with the model's ground state and spin waves (4 spins and 16 couplings per cell, supercells of some thousands of spins): 19 s on 16 vCPUs (Intel Xeon).", "Together these used 5.6 vCPU-hours."]}}